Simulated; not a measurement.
{"defect": "interstitial O", "place": "5.0 Å into the amorphous Al₂O₃ from interface 2, amorphous In₃GaZn₂O₈ over amorphous Al₂O₃", "stack": "amorphous Al₂O₃ on amorphous In₃GaZn₂O₈", "series": ["interstitial O in a stack of amorphous Al₂O₃ on amorphous In₃GaZn₂O₈, by its depth at interface 2, amorphous In₃GaZn₂O₈ over amorphous Al₂O₃"], "model": "The clean cell has 270 atoms and is 11.0 × 11.0 Å in the plane. It repeats 15 Å of amorphous In₃GaZn₂O₈ and 12 Å of amorphous Al₂O₃, with no vacuum. The periodic stack has 15 Å of amorphous In₃GaZn₂O₈ and 12 Å of amorphous Al₂O₃, with two abrupt interfaces and no hydrogen. Both glasses were melted and quenched together, with walls to keep their cations from mixing, on the learned potential NEP89, and then annealed on the learned potential PET-MAD, while a restraint kept the layers from polarising along the normal. This one was chosen from 8 that r²SCAN relaxed, by their energies, gaps, built-in fields and odd coordinations. It was quenched as InGaZnO₄, and In then replaced half of the Ga, evenly in depth and on the sites with more neighbours. r²SCAN aged it by keeping whichever of 882 local disturbances lowered it, and relaxed its atoms and its period at a fixed area. The glass rearranged on that replacement, with atoms moving by up to 2.1 Å, so a site may have other neighbours than in the InGaZnO₄ stack. It is one model of many possible local structures.", "method": "Plane-wave PAW DFT in our DFT code, with waves that fade out about a cutoff of 510 eV and end at 561, the one k-point (¼, ¼, ¼) and 0.01 eV of Gaussian smearing. The meta-GGA r²SCAN and the screened hybrid HSE06 each relaxed all the atoms, at a fixed lattice. The learned potential PET-MAD, which knows no charge, relaxed 78 starts near this site and proposed 32 forms. Rough neutral single points, and then the relaxed states' orbitals, suggested which charges could be stable with the Fermi level between about -0.4 and 3.8 eV on HSE06's scale below. No charge past ±4 was tried, nor past ±2 in a cell that differs from the clean one only by an O atom or an added H. r²SCAN relaxed the likeliest forms, and some that were built by rule, with the charge +1, 0, −1 or −2. In each charge that it held, it also relaxed any new form among the lowest two that another learned potential found from those forms and 32 or more distortions. That search had two rounds, whose starts and forms are counted together, repeats included. The second had more and other distortions, and handed up to twice as many forms to r²SCAN. HSE06 relaxed the lowest of them and further starts, with the charge +1, 0, −1 or −2. Each charge's lowest state was then solved again, in every functional, with a free spin and a search for lower electronic states. A charge counts only if it stays at the defect. Its periodic images are removed by this study's own solution of Komsa and Pasquarello's model, with a Gaussian charge and a fitted dipole between layers of calculated permittivity, lined up at the far atoms. As a check, HSE06 relaxed each state again in a cell of twice the area, without that search. A layer's band edges are calculated apart, in the same functional on a k-mesh, and lined up by the potential at its inner atoms. They are the bulk material's, and lack a thin layer's confinement, though a monolayer's are those of the lone sheet. A crystal's have r²SCAN's shift from spin–orbit coupling, which nothing else has, and a glass's lie in the tails of its bands. No energy has vibrations or temperature.", "known_errors": "Against 10 measured levels of dangling bonds at Si and SiC under SiO₂, HSE06 was 0.58 eV off on average (28% of the gap). That failed our check, as it did no better between like cases than predicting no change. On Si its +1/0 levels were on average 0.31 eV too low (28%), and its 0/−1 levels 0.13 eV too high (12%). On SiC those of a C adatom over a second-layer C, which may not be the measured centre, were 2.01 eV too high (62%). Against 46 measured levels of main-group defects in bulk crystals, placed in the middle of such stacks' channels, HSE06 gave a value for 43, and was 0.13 eV off on average (7% of the gap). That missed our marks, but beat predicting no change between like cases. Against 24 measured levels of transition metals placed likewise, HSE06 was 0.18 eV off on average (13% of the gap). That passed our check. Against 9 measured levels in insulators, which are less surely assigned, HSE06 gave a value for 7, and was 0.54 eV off on average (8% of the insulator's calculated gap), mostly too low. That missed our marks, but beat predicting no change between like cases. Against 36 measured valence offsets at insulators, HSE06 was 0.73 eV off on average (36% of their size), mostly too low. That missed our marks, but beat predicting no change between like cases. HSE06's isotropic hyperfine couplings were a median of 22% from 9 measured ones. That missed our marks, but beat predicting no change between like cases. A 4×4 k-mesh moved r²SCAN's formation energies of seven defects by up to 0.03 eV (about 1%) in a stack on Si that is 12 Å wide, and a Si vacancy's by 0.18 eV (about 5%) in one of 11 Å. The search for forms had one round unless the method says two, and it can miss a lower one, above all in a glass. After one round, a harder search put some charge over 0.1 eV lower in r²SCAN in 18 of 70 random defects, by 0.55 eV on average (19% of those formation energies) and up to 1.3. After two, a third round did so in 8 of 50 others, by 0.47 eV on average (23% of those formation energies) and up to 1.0. A state with fewer than two unpaired electrons had our DFT code's light search for lower electronic states, and its standard one lowered none of 180 such states. In 139 defects, VASP's r²SCAN levels on the same structures differed by 0.02 eV on average (0.8% of the first layer's HSE06 gap).", "notes": ["The defect may have further levels in its own layer's wider gap, since a charge whose orbital lies in the bands of amorphous In₃GaZn₂O₈ can't be kept on it here.", "In charge −1 it lies 4.0 Å into the amorphous Al₂O₃ from interface 1, amorphous In₃GaZn₂O₈ under amorphous Al₂O₃.", "In charge −2 it lies 3.8 Å into the amorphous Al₂O₃ from interface 1, amorphous In₃GaZn₂O₈ under amorphous Al₂O₃."], "conventions": "Edges, levels and orbitals count from each functional's own valence edge of amorphous In₃GaZn₂O₈, where that layer comes nearest to the defect. A formation energy has the Fermi level there, and exchanges atoms with O₂ molecules. Atoms keep their numbers in the clean stack. The near atoms' places count from the defect's centre, with z across the layers. Each is at its periodic image nearest that, so a bond may cross the cell's edge. An IAO charge is an atom's charge in our DFT code's intrinsic atomic orbitals. A distortion includes any shift of whole layers against each other, which so small a cell can exaggerate.", "band_edges_eV": {"HSE06": {"amorphous In₃GaZn₂O₈": {"valence": 0.0, "conduction": 2.26}, "amorphous Al₂O₃": {"valence": -0.26, "conduction": 5.17}}, "HISS": {"amorphous In₃GaZn₂O₈": {"valence": 0.0, "conduction": 3.19}, "amorphous Al₂O₃": {"valence": -0.36, "conduction": 6.15}}, "TASK": {"amorphous In₃GaZn₂O₈": {"valence": 0.0, "conduction": 2.07}, "amorphous Al₂O₃": {"valence": -0.38, "conduction": 5.73}}, "r²SCAN": {"amorphous In₃GaZn₂O₈": {"valence": 0.0, "conduction": 1.18}, "amorphous Al₂O₃": {"valence": -0.26, "conduction": 4.11}}}, "lowest held charges as the Fermi level rises through the gap of amorphous In₃GaZn₂O₈": {"HSE06": ["0", "−2"], "HISS": ["0", "−2"], "TASK": ["0", "−2"], "r²SCAN": ["0", "−2"]}, "charge_transition_levels": [{"charges": "0/−1", "eV": {"HSE06": 2.17, "HISS": 2.91, "TASK": 0.84, "r²SCAN": 1.0}, "against amorphous In₃GaZn₂O₈": {"in the gap": ["HSE06", "HISS", "TASK", "r²SCAN"]}, "in_HSE06": {"both_charges_can_be_the_lowest": false, "mass_weighted_distortion_angstrom_root_u": 9.9, "note": "The two charges differ in their bonds, so the distortion and any relaxation energy include that rebonding, which may have a barrier.", "from the edges of amorphous In₃GaZn₂O₈, eV": {"over_valence": 2.17, "under_conduction": 0.09}, "from the edges of amorphous Al₂O₃, eV": {"over_valence": 2.43, "under_conduction": 3.0}, "eV in a cell of twice the area": 2.08}}, {"charges": "0/−2", "eV": {"HSE06": 1.55, "HISS": 2.09, "TASK": 0.52, "r²SCAN": 0.78}, "against amorphous In₃GaZn₂O₈": {"in the gap": ["HSE06", "HISS", "TASK", "r²SCAN"]}, "in_HSE06": {"both_charges_can_be_the_lowest": true, "mass_weighted_distortion_angstrom_root_u": 14.9, "note": "The two charges differ in their bonds, so the distortion and any relaxation energy include that rebonding, which may have a barrier.", "from the edges of amorphous In₃GaZn₂O₈, eV": {"over_valence": 1.55, "under_conduction": 0.71}, "from the edges of amorphous Al₂O₃, eV": {"over_valence": 1.81, "under_conduction": 3.62}, "eV in a cell of twice the area": 1.56}}, {"charges": "−1/−2", "eV": {"HSE06": 0.93, "HISS": 1.26, "TASK": 0.2, "r²SCAN": 0.57}, "against amorphous In₃GaZn₂O₈": {"in the gap": ["HSE06", "HISS", "TASK", "r²SCAN"]}, "in_HSE06": {"both_charges_can_be_the_lowest": false, "mass_weighted_distortion_angstrom_root_u": 9.3, "note": "The two charges differ in their bonds, so the distortion and any relaxation energy include that rebonding, which may have a barrier.", "from the edges of amorphous In₃GaZn₂O₈, eV": {"over_valence": 0.93, "under_conduction": 1.33}, "from the edges of amorphous Al₂O₃, eV": {"over_valence": 1.2, "under_conduction": 4.24}, "eV in a cell of twice the area": 1.05}}], "U = E(q+1) + E(q−1) − 2E(q), in eV, by q": {"−1": {"HSE06": -1.24, "HISS": -1.65, "TASK": -0.64, "r²SCAN": -0.43}}, "charge_states": [{"charge": "0", "formation_energy_eV": {"HSE06": 1.06, "HISS": 0.88, "r²SCAN": 0.96}, "in_HSE06": {"net_spin_moment_mu_B": 0, "atoms": [{"atom": "O271", "bonds_angstrom": {"O71": 1.453, "Al161": 1.826, "Al159": 1.847}, "bond_angles_degrees": [81.9, 125.9, 134.4], "iao_charge": -0.46}, {"atom": "O71", "bonds_angstrom": {"O271": 1.453, "Al145": 1.791}, "bond_angles_degrees": [105.3], "iao_charge": -0.46, "iao_charge_in_the_clean_stack": -0.89}, {"atom": "Al159", "bonds_angstrom": {"O86": 1.812, "O251": 1.833, "O271": 1.847, "O219": 1.868, "O249": 1.912}, "iao_charge": 1.32, "iao_charge_in_the_clean_stack": 1.33}, {"atom": "Al187", "bonds_angstrom": {"O251": 1.76, "O99": 1.766, "O92": 1.775, "O97": 1.912}, "bond_angles_degrees": [84.1, 93.3, 114.3, 115.4, 116.1, 124.4], "iao_charge": 1.34, "iao_charge_in_the_clean_stack": 1.33}, {"atom": "O249", "bonds_angstrom": {"Al185": 1.793, "Al158": 1.806, "Al159": 1.912}, "bond_angles_degrees": [103.4, 112.6, 115.3], "iao_charge": -0.88, "iao_charge_in_the_clean_stack": -0.87}], "new_bonds_angstrom": {"O71–O271": 1.45, "Al159–O271": 1.85, "Al161–O271": 1.83}, "broken_bonds_angstrom": {"O71–Al159": 2.94, "Al187–O249": 2.55}, "largest_move_of_a_host_atom_angstrom": {"within 5 Å": 0.92, "beyond": 0.16}, "localised_orbitals": [{"eV": -0.42, "spin": "both", "filling": 1.0, "share_on_the_near_atoms": 0.6, "largest_shares": {"O71": 0.29, "O271": 0.21, "O73": 0.05}}], "included_correction_for_periodic_images_eV": 0.0, "near_atoms_angstrom": {"O271": [0.0, 0.0, 0.0], "O71": [-0.99, 0.14, -1.05], "Al161": [-0.29, 1.8, 0.16], "Al159": [0.12, -1.4, 1.2], "O251": [1.75, -0.68, 1.59], "O79": [1.03, 1.89, -1.36], "Al145": [-1.52, -1.53, -1.43], "O219": [-0.96, -2.46, 0.1], "O244": [0.75, 1.97, 1.68], "O86": [-0.88, -0.62, 2.49], "O255": [-2.07, 1.6, 0.99], "Al165": [2.37, 1.18, 1.81], "O199": [-0.05, -2.43, -2.12], "Al191": [-2.3, 0.42, 2.3], "Al154": [0.71, 1.46, -3.08], "O217": [-0.53, 3.51, -0.32], "O205": [1.51, -0.1, -3.34], "O249": [0.46, -2.94, 2.29], "Al187": [2.23, -1.33, 3.15], "O97": [2.9, 0.43, 3.46], "Al185": [-1.11, -3.22, 3.1], "O92": [1.01, -1.2, 4.44], "Al158": [1.05, -4.39, 1.4], "O99": [3.39, -2.65, 3.38]}}, "change of HSE06's formation energy in a cell of twice the area, eV": -0.01, "higher_forms_without_the_electronic_search": {"r²SCAN": [{"eV_higher": 0.26, "net_spin_moment_mu_B": 0, "new_bonds_angstrom": {"O134–Al171": 2.09, "Al145–O271": 1.88, "Al183–O271": 1.82, "O199–O271": 1.5}, "broken_bonds_angstrom": {"O134–Al179": 2.4, "Al145–O199": 2.56}}, {"eV_higher": 0.35, "net_spin_moment_mu_B": 0, "new_bonds_angstrom": {"O71–O211": 1.48, "O139–Al141": 2.08, "Al145–O271": 1.81, "Al159–O271": 1.86, "Al161–O271": 1.82, "Al190–O211": 2.11}, "broken_bonds_angstrom": {"O71–Al159": 3.33, "O71–Al161": 3.68, "Al145–O211": 2.48}}, {"eV_higher": 0.42, "net_spin_moment_mu_B": 0, "new_bonds_angstrom": {"O71–O137": 1.52, "O71–Al164": 1.9, "Al145–O271": 1.82, "Al159–O271": 1.84, "Al161–O271": 1.84}, "broken_bonds_angstrom": {"O71–Al159": 4.24, "O71–Al161": 3.57, "O137–Al145": 2.4}}, {"eV_higher": 0.58, "net_spin_moment_mu_B": 0, "new_bonds_angstrom": {"O61–Al164": 2.14, "O134–Al171": 2.16, "Al145–O271": 2.05, "Al154–O271": 1.82, "Al190–O211": 1.91, "O215–O271": 1.5}, "broken_bonds_angstrom": {"Al145–O211": 3.03, "Al154–O215": 2.3, "Al187–O249": 2.48}}, {"eV_higher": 0.7, "net_spin_moment_mu_B": 0, "new_bonds_angstrom": {"O79–O271": 1.47, "Al156–O271": 1.84, "Al170–O222": 2.18}, "broken_bonds_angstrom": {"O79–Al156": 2.67, "Al165–O222": 2.85}}, {"eV_higher": 0.76, "net_spin_moment_mu_B": 0, "new_bonds_angstrom": {"O79–O271": 1.49, "O134–Al171": 2.09, "Al154–O271": 1.91, "Al156–O271": 1.86}, "broken_bonds_angstrom": {"O79–Al156": 2.73, "O98–Al154": 2.4, "O134–Al179": 2.41}}, {"eV_higher": 0.95, "net_spin_moment_mu_B": 0, "new_bonds_angstrom": {"O79–O271": 1.47, "Al161–O271": 1.82, "Al170–O222": 2.29}, "broken_bonds_angstrom": {"O79–Al161": 2.71, "Al165–O222": 2.72}}]}}, {"charge": "−1", "formation_energy_eV": {"HSE06": 3.23, "HISS": 3.8, "r²SCAN": 1.95}, "in_HSE06": {"net_spin_moment_mu_B": 1, "atoms": [{"atom": "O271", "bonds_angstrom": {"Al154": 1.859, "Al164": 1.891, "Al145": 1.984}, "bond_angles_degrees": [93.7, 114.7, 124.5], "iao_charge": -0.73}, {"atom": "O215", "bonds_angstrom": {"Al192": 1.846, "Al154": 1.913, "Al164": 1.971}, "bond_angles_degrees": [95.3, 108.7, 131.3], "iao_charge": -0.63, "iao_charge_in_the_clean_stack": -0.89}, {"atom": "Al145", "bonds_angstrom": {"O199": 1.807, "O137": 1.811, "O71": 1.819, "O219": 1.94, "O271": 1.984}, "iao_charge": 1.33, "iao_charge_in_the_clean_stack": 1.32}, {"atom": "O211", "bonds_angstrom": {"Al141": 1.774, "Al190": 1.885, "Al184": 1.935}, "bond_angles_degrees": [95.1, 100.4, 124.0], "iao_charge": -0.9, "iao_charge_in_the_clean_stack": -0.89}], "new_bonds_angstrom": {"Al145–O271": 1.98, "Al154–O271": 1.86, "Al164–O271": 1.89, "Al190–O211": 1.88}, "broken_bonds_angstrom": {"Al145–O211": 2.98}, "largest_move_of_a_host_atom_angstrom": {"within 5 Å": 0.67, "beyond": 0.23}, "hirshfeld_spins": {"O215": 0.49, "O271": 0.36}, "hyperfine_couplings_MHz": [{"atom": "O215", "isotope": "O-17", "isotropic": -41.6, "principal_values": [-224.1, 49.1, 50.3]}, {"atom": "O271", "isotope": "O-17", "isotropic": -49.1, "principal_values": [-180.0, 16.1, 16.7]}, {"atom": "O216", "isotope": "O-17", "isotropic": -8.9, "principal_values": [-29.8, 1.5, 1.6]}, {"atom": "O71", "isotope": "O-17", "isotropic": -12.3, "principal_values": [-22.3, -7.3, -7.3]}], "localised_orbitals": [{"eV": 2.55, "spin": "down", "filling": 0.0, "share_on_the_near_atoms": 0.89, "largest_shares": {"O215": 0.46, "O271": 0.33}}], "included_correction_for_periodic_images_eV": 0.08, "near_atoms_angstrom": {"O71": [-0.46, -0.09, -0.17], "Al159": [-0.01, -1.31, 1.09], "Al161": [-0.35, 1.71, 0.1], "Al145": [-1.09, -1.15, -1.5], "O251": [1.67, -0.67, 1.49], "O79": [1.01, 1.83, -1.35], "O244": [0.67, 1.9, 1.64], "O219": [-1.08, -2.46, -0.07], "O86": [-0.94, -0.59, 2.47], "O271": [-0.97, 0.5, -2.59], "O255": [-2.15, 1.62, 0.97], "Al165": [2.32, 1.15, 1.74], "O199": [0.1, -2.34, -2.17], "Al191": [-2.37, 0.45, 2.29], "Al154": [0.62, 1.34, -3.06], "O217": [-0.58, 3.46, -0.33], "O205": [1.58, -0.11, -3.47], "O137": [-2.42, -1.42, -2.71], "O211": [-3.75, -2.11, -0.57], "Al141": [-2.78, -3.4, 0.16], "Al164": [-1.94, -0.23, -4.04], "O215": [-0.57, 1.1, -4.53], "Al184": [-4.11, -1.96, -2.46], "Al192": [-0.71, 2.9, -4.93], "Al190": [-5.41, -2.78, 0.04]}}, "change of HSE06's formation energy in a cell of twice the area, eV": -0.1, "higher_forms_without_the_electronic_search": {"r²SCAN": [{"eV_higher": 0.08, "net_spin_moment_mu_B": 1, "new_bonds_angstrom": {"Al145–O271": 1.88, "Al154–O271": 1.86, "Al190–O211": 1.92}, "broken_bonds_angstrom": {"Al145–O211": 2.89, "Al187–O249": 2.53}}, {"eV_higher": 0.15, "net_spin_moment_mu_B": 1, "new_bonds_angstrom": {"O134–Al171": 2.05, "Al145–O271": 1.73, "Al154–O271": 1.81, "Al156–O210": 2.16, "Al183–O271": 1.77, "Al190–O211": 1.95}, "broken_bonds_angstrom": {"O98–Al154": 2.63, "Al145–O211": 2.87}}, {"eV_higher": 0.69, "net_spin_moment_mu_B": 1, "new_bonds_angstrom": {"Al159–O271": 1.87, "Al170–O222": 2.24, "Al183–O271": 1.95}, "broken_bonds_angstrom": {"O97–Al187": 2.82, "Al159–O249": 2.63, "Al165–O222": 2.83}}]}}, {"charge": "−2", "formation_energy_eV": {"HSE06": 4.16, "HISS": 5.06, "r²SCAN": 2.52}, "in_HSE06": {"net_spin_moment_mu_B": 0, "atoms": [{"atom": "O271", "bonds_angstrom": {"Al164": 1.795, "Al154": 1.823, "Al145": 1.873}, "bond_angles_degrees": [96.3, 123.8, 126.5], "iao_charge": -0.9}, {"atom": "In31", "bonds_angstrom": {"O130": 2.031, "O70": 2.061, "O112": 2.08, "O117": 2.207, "O106": 2.417}, "iao_charge": 1.24, "iao_charge_in_the_clean_stack": 1.25}, {"atom": "O206", "bonds_angstrom": {"Zn56": 1.942, "In36": 2.099, "In30": 2.132}, "bond_angles_degrees": [93.5, 113.9, 132.6], "iao_charge": -0.98, "iao_charge_in_the_clean_stack": -0.95}, {"atom": "Al145", "bonds_angstrom": {"O199": 1.809, "O71": 1.814, "O137": 1.823, "O271": 1.873, "O219": 2.014}, "iao_charge": 1.33, "iao_charge_in_the_clean_stack": 1.32}, {"atom": "O211", "bonds_angstrom": {"Al141": 1.772, "Al190": 1.873, "Al184": 1.936}, "bond_angles_degrees": [96.1, 99.5, 121.7], "iao_charge": -0.9, "iao_charge_in_the_clean_stack": -0.89}, {"atom": "Al164", "bonds_angstrom": {"O271": 1.795, "O240": 1.802, "O137": 1.81, "O101": 1.82}, "bond_angles_degrees": [82.9, 105.1, 108.8, 116.0, 116.7, 123.7], "iao_charge": 1.36, "iao_charge_in_the_clean_stack": 1.35}, {"atom": "O215", "bonds_angstrom": {"Al192": 1.785, "Al154": 1.822, "Al179": 1.899}, "bond_angles_degrees": [97.6, 99.6, 138.3], "iao_charge": -0.9, "iao_charge_in_the_clean_stack": -0.89}], "new_bonds_angstrom": {"In14–O62": 2.33, "In31–O106": 2.42, "O134–Al171": 2.05, "Al145–O271": 1.87, "Al154–O271": 1.82, "Al164–O271": 1.8, "Al179–O215": 1.9, "Al190–O211": 1.87}, "broken_bonds_angstrom": {"In31–O206": 2.91, "Al145–O211": 3.07, "Al164–O215": 2.82}, "largest_move_of_a_host_atom_angstrom": {"within 5 Å": 1.21, "beyond": 0.53}, "included_correction_for_periodic_images_eV": 0.24, "near_atoms_angstrom": {"O71": [-0.48, -0.07, -0.19], "Al159": [-0.04, -1.3, 1.07], "Al161": [-0.34, 1.72, 0.06], "Al145": [-1.06, -1.11, -1.56], "O251": [1.65, -0.68, 1.47], "O79": [0.93, 1.81, -1.44], "O244": [0.66, 1.9, 1.61], "O219": [-1.08, -2.45, -0.05], "O86": [-0.95, -0.58, 2.46], "O255": [-2.17, 1.63, 0.97], "O271": [-0.92, 0.29, -2.79], "Al165": [2.31, 1.14, 1.69], "O199": [0.13, -2.34, -2.14], "Al191": [-2.38, 0.46, 2.28], "Al154": [0.59, 1.24, -3.19], "O217": [-0.59, 3.47, -0.34], "O205": [1.67, -0.13, -3.5], "O137": [-2.42, -1.56, -2.68], "O211": [-3.77, -2.1, -0.53], "Al141": [-2.78, -3.39, 0.17], "Al164": [-2.0, -0.43, -4.03], "O215": [0.02, 1.32, -4.92], "Al184": [-4.13, -2.0, -2.43], "O101": [-1.2, -1.47, -5.29], "Al192": [-0.59, 2.99, -4.96], "O240": [-3.37, 0.46, -4.79], "Al190": [-5.42, -2.78, 0.06], "Al179": [0.78, 1.29, -6.66], "O106": [1.24, -0.57, -6.87], "O112": [1.42, 1.66, -8.33], "O117": [3.57, -1.67, -7.9], "In31": [2.46, -0.05, -8.89], "O130": [4.23, 0.92, -8.64], "O70": [1.47, -1.23, -10.26], "O206": [2.95, 0.88, -11.6], "In36": [1.3, -0.19, -12.34], "Zn56": [2.15, 2.61, -11.99], "In30": [4.83, 0.01, -12.1]}}, "change of HSE06's formation energy in a cell of twice the area, eV": 0.02, "higher_forms_without_the_electronic_search": {"HSE06": [{"eV_higher": 0.32, "net_spin_moment_mu_B": 0, "new_bonds_angstrom": {"O134–Al171": 2.02, "Al145–O271": 1.77, "Al154–O271": 1.81, "Al164–O271": 2.09, "Al183–O271": 1.88, "Al190–O211": 1.87}, "broken_bonds_angstrom": {"O98–Al154": 2.57, "O124–Al190": 2.29, "O134–Al179": 2.6, "Al145–O211": 3.02}}], "r²SCAN": [{"eV_higher": 0.06, "net_spin_moment_mu_B": 0, "new_bonds_angstrom": {"O134–Al171": 2.03, "Al145–O271": 1.78, "Al154–O271": 1.81, "Al164–O271": 2.08, "Al183–O271": 1.88, "Al190–O211": 1.88}, "broken_bonds_angstrom": {"O98–Al154": 2.59, "O124–Al190": 2.31, "O134–Al179": 2.57, "Al145–O211": 3.02}}, {"eV_higher": 0.43, "net_spin_moment_mu_B": 0, "new_bonds_angstrom": {"Al145–O271": 1.88, "Al154–O271": 1.82, "Al161–O271": 1.95, "Al170–O222": 2.17, "Al190–O211": 1.91}, "broken_bonds_angstrom": {"O124–Al190": 2.32, "Al145–O211": 2.94, "Al154–O210": 2.35, "Al165–O222": 2.8, "Al187–O249": 2.59}}, {"eV_higher": 0.79, "net_spin_moment_mu_B": 0, "new_bonds_angstrom": {"In27–O252": 2.33, "O82–Al149": 2.28, "Al156–O271": 1.87, "Al162–O239": 2.02, "Al165–O271": 1.79, "Al170–O222": 1.78, "Al172–O221": 1.97, "Al188–O271": 1.72}, "broken_bonds_angstrom": {"In9–O96": 2.81, "O82–Al176": 2.88, "O97–Al187": 3.07, "O124–Al190": 2.41, "Al159–O249": 2.57, "Al165–O222": 3.35, "Al170–O252": 2.84, "Al188–O200": 2.82, "Al188–O221": 2.97}}, {"eV_higher": 1.94, "net_spin_moment_mu_B": 0, "new_bonds_angstrom": {"Al159–O271": 1.74, "Al170–O222": 2.19, "Al183–O271": 1.77}, "broken_bonds_angstrom": {"O97–Al187": 2.85, "Al159–O249": 2.76, "Al165–O222": 2.86}}]}}], "to_add_to_HSE06's_formation_energies_eV": {"with O from amorphous Al₂O₃ that is in equilibrium with the element Al": 5.0}, "charges_tried_and_not_held": {"HSE06": {"+1": "the charge or a change of bonds went elsewhere in the stack"}, "r²SCAN": {"+1": "the charge or a change of bonds went elsewhere in the stack"}}, "agreement_of_the_functionals": {"formation_energies_of_one_sign": "3 of 3"}, "run_times": ["r²SCAN relaxation in our DFT code, 28 runs (270 to 271 atoms): 64 to 699 s each on 16 vCPUs (AMD EPYC, AMD EPYC 9755, Intel Xeon, Intel Xeon 6975P-C).", "search of the defect's forms with the learned potential PET-MAD, 2 runs (271 atoms): 598 to 747 s each on 16 vCPUs (AMD EPYC).", "r²SCAN single point with a search for lower states in our DFT code, 4 runs (270 to 271 atoms): 129 to 329 s each on 16 vCPUs (AMD EPYC, Intel Xeon, Intel Xeon 6975P-C).", "r²SCAN rough single points on the proposed forms in our DFT code, 6 runs (271 atoms): 131 to 412 s each on 16 vCPUs (AMD EPYC, Intel Xeon).", "relaxations with a learned potential, and not DFT, 6 runs (271 atoms): 10 to 25 s each on one shared H100.", "HSE06 relaxation in our DFT code, 2 runs (270 to 540 atoms): 25 to 32 s each on one H200.", "HSE06 single point with a search for lower states in our DFT code, 5 runs (270 to 271 atoms): 598 to 2,232 s each on 32 vCPUs (AMD EPYC, Intel Xeon).", "HSE06 relaxation in our DFT code, 4 runs (271 atoms): 403 to 1,095 s each on 16 vCPUs (AMD EPYC 9755, Intel Xeon).", "HSE06 relaxation in our DFT code, 4 runs (271 atoms): 687 to 3,194 s each on 32 vCPUs (AMD EPYC, Intel Xeon).", "HISS single point with a search for lower states in our DFT code, 4 runs (270 to 271 atoms): 819 to 1,505 s each on 32 vCPUs (AMD EPYC, Intel Xeon).", "TASK single point with a search for lower states in our DFT code, 4 runs (270 to 271 atoms): 136 to 300 s each on 16 vCPUs (AMD EPYC, Intel Xeon).", "HSE06 relaxation in our DFT code, 3 runs (541 atoms): 49 to 119 s each on one H100."]}